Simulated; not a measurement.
{"formula": "EuC2", "space_group": "C2/c", "property": "plasma frequency and Fermi velocity", "method": {"name": "r²SCAN", "program": "The DFT code and BoltzTraP2 26.3.1", "known_error": "In our tests on 28 metals, its plasma frequencies missed the measured ones by 13% in the median and were mostly too high, most of all in the magnets Fe and FeSn, at 1.7 and 2.6 times the measured."}, "notes": ["BoltzTraP2 interpolated the bands from 1496 irreducible k-points. The sums over the Fermi surface are at 300 K, without spin–orbit coupling, averaged over magnetic domains. The plasma frequency is Drude's, unscreened. All electrons are taken to have one mean free path λ, which isn't calculated. Correlations that make electrons heavier are left out.", "These are the figures of the magnetic order that is given, and can change much with that order.", "The remaining notes are on the crystal's structure and ground state.", "A real form can lie above another if it is made at high pressure or temperature. DFT can also misrank two forms, as r²SCAN puts rutile above anatase, and hcp Co above bcc.", "r²SCAN puts Eu's filled 4f levels too high, which narrows the gap of a compound of divalent Eu or closes it, and its volume can be 5% too small. It also binds trivalent Eu too weakly, by about 0.6 eV for each Eu atom beyond its usual error, in our test against measurement.", "r²SCAN can choose the wrong magnetic order in a metal."], "caution": "The crystal's structure or ground state is in some doubt; see the notes after the results.", "values": {"plasma_frequency_eV": 1.04, "rms_fermi_velocity_1e5_m_per_s": 1.07, "resistivity_times_mean_free_path_1e-16_ohm_m2": 70.0, "lowest_plasma_frequency_eV": 0.53, "highest_plasma_frequency_eV": 1.37, "resistivity_times_mean_free_path_along_best_axis_1e-16_ohm_m2": 43.7, "resistivity_times_mean_free_path_along_worst_axis_1e-16_ohm_m2": 349}, "structure": {"cell": {"a": 6.771, "b": 4.286, "c": 7.259, "beta": 105.57}, "sites": [["Eu", "4e", 0, 0.1812, 0.25], ["C", "8f", 0.2107, 0.361, 0.9451]], "relaxed_in": "r²SCAN", "starting_structure": "a calculated one from the Materials Project"}, "ground_state": {"method": "r²SCAN", "program": "dft", "energy_above_hull_meV_per_atom": 44, "magnetic_order": "antiferromagnetic", "kind_of_order_is_decided_in_this_method": false}, "notes_on_the_results": {"notes": ["The plasma frequency is 1.37 eV along b, 1.05 at 6° from a and 0.53 at 6° from the normal to the ab plane, with a root mean square of 1.04. On their own k-mesh, these sums have 0.61 states per eV and atom at the Fermi level.", "The resistivity times λ is 43.7 × 10⁻¹⁶ Ω m² along b, 58.5 at 3° from a and 349 at 3° from the normal to the ab plane, with a harmonic mean of 70.0.", "The remaining notes are on the crystal's structure and ground state.", "Another structure of this formula, one from the Materials Project in space group I4/mmm, lies 7 meV per atom below the crystal.", "The magnetic order is undecided, since the lowest states are too close to rank with confidence.", "In its magnetic order, a distortion strains the crystal by up to 0.6% and shifts atoms by up to 0.02 Å, which is averaged out in the structure that is given."]}, "run_times": {"this_property": ["r²SCAN single point with band energies, 7 runs (12 atoms, 432 k-points, spin-polarised): from 32 s (bands at 199 k-points) to 49 s (bands at 499 k-points) on 16 vCPUs (AMD EPYC), summing to 5.1 min.", "BoltzTraP2, band interpolation and Boltzmann transport, 3 runs (12 atoms, 32 bands): from 14 s (199 irreducible k-points) to 24 s (1,496 irreducible k-points) on 4 vCPUs (AMD EPYC), summing to 59 s.", "Together these used 85 vCPU-minutes."]}}